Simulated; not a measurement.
{"formula": "NaTbGeO4", "space_group": "Pnma", "property": "electronic permittivity and Born charges", "method": {"name": "HSE06 perturbation theory, with the ions held, on the structure from r²SCAN", "program": "our DFT code", "known_error": "In our tests of HSE06 on 19 crystals without moments, the electronic permittivity was typically 2% from the measured one, and at worst 35% too low, but no tested crystal had 4f in the core."}, "notes": ["The indices and the reflectance, at normal incidence, hold well below the gap and above the vibrations, and the polarisability is by Clausius and Mossotti's relation. A single permittivity is a mean over directions, and the single index and the reflectance follow from the mean electronic permittivity. The principal indices are listed lowest first, and the birefringence is their spread.", "Tensors have x along a and y in the plane of a and b, and a Born tensor is that of the atom at its site's listed position, with a row for each direction of the field. An element's sites are numbered in the structure's order.", "The structure's stability wasn't tested in HSE06.", "The remaining notes are on the crystal's structure and ground state.", "Tb is calculated as trivalent, with its 4f electrons held in the core, so their moment and levels are left out. Its PAW file is pslibrary's, regenerated with an added f projector that was set by agreement with VASP.", "Tb's filled 4f level can really lie above the anions' bands, and narrow the gap greatly.", "The gap in r²SCAN is usually too narrow, unless a real 4f level lies inside it."], "caution": "Some of these results are doubtful; see the notes after them.", "values": {"electronic_permittivity": 2.97, "refractive_index": 1.72, "principal_refractive_indices": [1.706, 1.715, 1.746], "birefringence": 0.041, "reflectance_below_the_gap": 0.07, "electronic_polarisability_Å3_per_formula_unit": 9.24, "electronic_permittivity_tensor": [[3.05, 0, 0], [0, 2.94, 0], [0, 0, 2.91]], "born_charges_e": [{"site": "Na", "mean": 1.08, "tensor": [[1.04, -0.16, 0], [-0.11, 1.0, 0.06], [0.01, 0.03, 1.2]]}, {"site": "Tb", "mean": 3.78, "tensor": [[4.05, 0, 0.12], [0, 3.93, 0], [0.08, 0, 3.36]]}, {"site": "Ge", "mean": 3.07, "tensor": [[3.28, 0, 0.16], [0, 2.97, 0], [-0.14, 0, 2.96]]}, {"site": "O1", "mean": -1.96, "tensor": [[-3.06, 0, -0.08], [0, -1.39, 0], [-0.16, 0, -1.42]]}, {"site": "O2", "mean": -1.88, "tensor": [[-1.88, 0, -0.5], [0, -1.34, 0], [-0.57, 0, -2.41]]}, {"site": "O3", "mean": -2.05, "tensor": [[-1.71, 0.28, -0.32], [0.34, -2.58, -0.36], [-0.38, -0.3, -1.85]]}]}, "structure": {"cell": {"a": 11.459, "b": 6.47, "c": 5.274}, "sites": [["Na", "4a", 0, 0, 0], ["Tb", "4c", 0.2223, 0.25, 0.4973], ["Ge", "4c", 0.4038, 0.25, 0.0574], ["O", "4c", 0.0453, 0.25, 0.3212], ["O", "4c", 0.3908, 0.25, 0.7309], ["O", "8d", 0.1723, 0.543, 0.7093]], "relaxed_in": "r²SCAN", "starting_structure": "a calculated one from the Materials Project"}, "ground_state": {"method": "r²SCAN", "program": "our DFT code", "energy_above_hull_meV_per_atom": 0, "magnetic_order_without_4f_moments": "none"}, "notes_on_the_results": {"notes": ["The field's k-mesh was a little too coarse. So HSE06's response is corrected by two thirds of the change that r²SCAN shows from that mesh to a converged one, since HSE06's electronic permittivity changed by about that share in our tests. Uncorrected, the mean electronic permittivity is 2.95."]}, "run_times": {"this_property": ["Our DFT code, HSE06 single point (28 atoms, 8 k-points): 78 s on 16 vCPUs (AMD EPYC).", "Our DFT code, HSE06 DFPT permittivity and Born charges with their ground state (28 atoms, 8 k-points): 18 min on 16 vCPUs (AMD EPYC).", "Our DFT code, r²SCAN DFPT permittivity and Born charges with their ground state, 2 runs (28 atoms): 65 s (8 k-points) and 3.2 min (24 k-points, 96-point k-mesh for the field's response in a reduced basis) on 16 vCPUs (AMD EPYC).", "Together these used 6.3 vCPU-hours."]}}